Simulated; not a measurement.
{"formula": "BiCuOSe", "space_group": "P4/nmm", "property": "the band gap in the modified Becke–Johnson potential, a semilocal stand-in for a hybrid", "method": {"name": "the mBJ potential, starting from the crystal as relaxed in r²SCAN", "program": "VASP 6.6.1", "run_in": "mBJ", "in_general": "Tran and Blaha's potential (2009) is made for gaps. It is self-consistent on the ground state's structure and magnetic order, without spin–orbit coupling. In our tests against measured gaps, it erred by 0.2 eV without bias for 29 common s–p semiconductors, where r²SCAN was 0.55 too low. mBJ averaged 0.7 too low for wide-gap insulators, 0.4 for empty d shells and 1.3 for copper(I). Open d shells can be far off. VASP gives the potential and its levels, and our own scripts find the band edges.", "caveats": ["The authors of mBJ fitted its two parameters to the measured band gaps of 23 solids, and this crystal may have been among them."]}, "structure": {"origin_choice": 2, "cell": {"a": 3.916, "c": 9.035}, "sites": [["Bi", "2c", 0.25, 0.25, 0.3612], ["Cu", "2a", 0.75, 0.25, 0], ["O", "2b", 0.75, 0.25, 0.5], ["Se", "2c", 0.25, 0.25, 0.8276]], "relaxed_in": "r²SCAN", "starting_structure": "a calculated one from the Materials Project"}, "values": {"band_gap_in_mBJ_in_eV": 0.79, "excess_of_the_least_direct_gap_over_the_band_gap_in_mBJ_in_eV": 0.17}, "notes_on_the_results": {"notes": ["Band gap in mBJ, by VASP, on the structure that r²SCAN gave: 0.79 eV, indirect, from a point near k = (0.19, 0.17, 0.01) to Γ. The least direct gap is 0.96 eV, at a point near k = (0, 0, 0.42). Here k is in the reciprocal axes of the conventional cell.", "The potential's strength c, which follows from the cell's mean of |∇ρ|/ρ, is 1.28. Becke and Johnson's own potential has c = 1.", "Band gap in r²SCAN itself, by our DFT code in the ground state: 0.56 eV, indirect, from a point near k = (0.19, 0.17, 0.01) to Z."]}, "run_times": {"this_calculation": ["VASP, mBJ ground state and band-edge search (8 atoms, 128 k-points): 1.9 min on 16 vCPUs (Intel Xeon)."]}}